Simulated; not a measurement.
{"formula": "LaY", "space_group": "Pmmn", "property": "plasma frequency and Fermi velocity", "method": {"name": "r²SCAN", "program": "The DFT code and BoltzTraP2 26.3.1", "known_error": "In our tests on 28 metals, its plasma frequencies missed the measured ones by 13% in the median and were mostly too high, most of all in the magnets Fe and FeSn, at 1.7 and 2.6 times the measured."}, "notes": ["BoltzTraP2 interpolated the bands from 884 irreducible k-points. The sums over the Fermi surface are at 300 K, without spin–orbit coupling. The plasma frequency is Drude's, unscreened. All electrons are taken to have one mean free path λ, which isn't calculated. Correlations that make electrons heavier are left out.", "These are the figures of the magnetic order that is given, and can change much with that order."], "caution": "The crystal's structure or ground state is in some doubt; see the notes after the results.", "structure": {"origin_choice": 2, "cell": {"a": 3.723, "b": 5.948, "c": 6.464}, "sites": [["La", "2a", 0.25, 0.25, 0.0832], ["Y", "2b", 0.25, 0.75, 0.4195]], "relaxed_in": "r²SCAN", "starting_structure": "a calculated one from the Alexandria database"}, "values": {"plasma_frequency_eV": 2.56, "rms_fermi_velocity_1e5_m_per_s": 2.66, "resistivity_times_mean_free_path_1e-16_ohm_m2": 21.8, "lowest_plasma_frequency_eV": 1.5, "highest_plasma_frequency_eV": 3.06, "resistivity_times_mean_free_path_along_best_axis_1e-16_ohm_m2": 16.2, "resistivity_times_mean_free_path_along_worst_axis_1e-16_ohm_m2": 61.6}, "ground_state": {"method": "r²SCAN", "program": "dft", "energy_above_hull_meV_per_atom": 33, "magnetic_order": "antiferromagnetic"}, "notes_on_the_results": {"notes": ["The plasma frequency is 3.06 eV along a, 2.85 along b and 1.50 along c, with a root mean square of 2.56. On their own k-mesh, these sums have 1.28 states per eV and atom at the Fermi level.", "The resistivity times λ is 16.2 × 10⁻¹⁶ Ω m² along a, 16.7 along b and 61.6 along c, with a harmonic mean of 21.8.", "The remaining notes are on the crystal's structure and ground state.", "Another structure of this formula, one from the Materials Project in space group R3m, lies 31 meV per atom below the crystal.", "DFT often gives a metal weak moments that the real one lacks, so this one's may not be real."]}, "run_times": {"this_property": ["r²SCAN single point with band energies, 7 runs (8 atoms, 756 k-points, spin-polarised): from 39 s (bands at 150 k-points) to 2.2 min (bands at 884 k-points) on 16 vCPUs, summing to 11 min.", "BoltzTraP2, band interpolation and Boltzmann transport, 4 runs (8 atoms): from 4 s (16 bands, 60 irreducible k-points) to 10 s (18 bands, 884 irreducible k-points) on 4 vCPUs (AMD EPYC), summing to 25 s.", "Together these used 3.0 vCPU-hours."]}}